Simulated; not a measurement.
{"formula": "Cu2Br3F", "space_group": "C2/m", "property": "magnetic ground state among collinear orders", "method": {"name": "r²SCAN+rVV10", "program": "dft", "known_error": "On oxides and halides that come out as metals without a U in our tests, it told rightly whether a magnet has a net moment or is an antiferromagnet in 25 of 44, and gave moments to 32 of 38 that have no magnetic order. Its competing phases and elements may have used any of our builds. Put on one zero, their energies agreed within 0.13 meV per atom in nine of ten, but about one magnetic run in fifty ended in another state."}, "notes": ["The moments are spins alone, and a site's is that within a sphere whose radius is about 0.4 of its atom's shortest bond.", "A label such as Cu1 counts that element's sites, in the structure's order.", "Without a U, r²SCAN+rVV10 can turn an insulating oxide or halide with moments into a metal.", "r²SCAN+rVV10 can give a metal moments that are too large, or that the real one lacks, and can choose the wrong order."], "caution": "Some of these results are doubtful; see the notes after them.", "values": {"magnetic_order": "antiferromagnetic", "kind_of_order_is_decided_in_this_method": false, "net_moment_μB_per_formula_unit": 0.0, "site_moments_μB": {"Cu1": [0.49, -0.49], "Cu2": [0.57, -0.57], "Br1": [0.19, -0.19], "Br2": [0.16, -0.16], "Br3": [0.15, -0.15], "F": [0.08, -0.08]}, "list_of_orders": [{"order": "the ground state's order (spins opposed in none of the Cu1–Cu1 pairs at 3.37 Å, none of the Cu1–Cu2 pairs at 3.43 Å, none of the Cu2–Cu2 pairs at 3.61 Å, none of the Cu1–Cu1 pairs at 4.31 Å and all at 5.60 Å)", "energy_meV_per_magnetic_atom": -6.0}, {"order": "spins opposed in none of the Cu1–Cu1 pairs at 3.37 Å, none of the Cu1–Cu2 pairs at 3.43 Å, all of the Cu2–Cu2 pairs at 3.61 Å, none of the Cu1–Cu1 pairs at 4.31 Å and none at 5.60 Å", "energy_meV_per_magnetic_atom": -5.0}, {"order": "spins opposed in none of the Cu1–Cu1 pairs at 3.37 Å, all of the Cu1–Cu2 pairs at 3.43 Å, none of the Cu2–Cu2 pairs at 3.61 Å, none of the Cu1–Cu1 pairs at 4.31 Å and none at 5.60 Å", "energy_meV_per_magnetic_atom": -4.5}, {"order": "parallel spins", "energy_meV_per_magnetic_atom": 0}, {"order": "spins opposed in all of the Cu1–Cu1 pairs at 3.37 Å, half of the Cu1–Cu2 pairs at 3.43 Å, half of the Cu2–Cu2 pairs at 3.61 Å, half of the Cu1–Cu1 pairs at 4.31 Å and all at 5.60 Å", "energy_meV_per_magnetic_atom": 5.0}]}, "structure": {"cell": {"a": 18.654, "b": 3.38, "c": 12.143, "beta": 136.42}, "sites": [["Cu", "4i", 0.0959, 0, 0.3168], ["Cu", "4i", 0.3731, 0, 0.1358], ["Br", "4i", 0.1929, 0, 0.8109], ["Br", "4i", 0.3628, 0, 0.7683], ["Br", "4i", 0.419, 0, 0.5584], ["F", "4i", 0.079, 0, 0.8909]], "relaxed_in": "r²SCAN+rVV10", "starting_structure": "a calculated one from the Alexandria database"}, "ground_state": {"method": "r²SCAN+rVV10", "program": "dft", "energy_above_hull_meV_per_atom": 80}, "notes_on_the_results": {"notes": ["By their coarse meshes of k-points, the list's energies can be several meV off.", "The magnetic order is undecided, since the lowest states are too close to rank with confidence. One of them has a net moment of 0.9 μB per formula unit, and the values are for another. Spins are parallel out to 4.32 Å, and opposed in all of the Cu1–Cu1 pairs at 5.67 Å and in none of the Cu1–Cu2 pairs at 5.88 Å. The spins form alternating (1 0 −1) layers, 6.0 Å apart.", "This is the lowest state found from 33 collinear starts. The list's distances and energies, per Cu, are from rougher runs with fewer k-points, on the structure relaxed from parallel spins. With the two compared states relaxed and with the full k-points, this state lies 8.8 meV per Cu below parallel spins. The list leaves out further states, from −4.2 up."]}}